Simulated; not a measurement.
{"formula": "La5In2Sn2", "space_group": "Cmce", "property": "plasma frequency and Fermi velocity", "method": {"name": "r²SCAN", "program": "The DFT code and BoltzTraP2 26.3.1", "known_error": "In our tests on 28 metals, its plasma frequencies missed the measured ones by 13% in the median and were mostly too high, most of all in the magnets Fe and FeSn, at 1.7 and 2.6 times the measured."}, "notes": ["BoltzTraP2 interpolated the bands from 1156 irreducible k-points. The sums over the Fermi surface are at 300 K, without spin–orbit coupling. The plasma frequency is Drude's, unscreened. All electrons are taken to have one mean free path λ, which isn't calculated. Correlations that make electrons heavier are left out.", "These are the figures of the magnetic order that is given, and can change much with that order.", "The remaining notes are on the crystal's structure and ground state.", "r²SCAN can give a metal moments that are too large, or that the real one lacks, and can choose the wrong order."], "values": {"plasma_frequency_eV": 1.69, "rms_fermi_velocity_1e5_m_per_s": 2.02, "resistivity_times_mean_free_path_1e-16_ohm_m2": 38.3, "lowest_plasma_frequency_eV": 1.52, "highest_plasma_frequency_eV": 1.91, "resistivity_times_mean_free_path_along_best_axis_1e-16_ohm_m2": 29.6, "resistivity_times_mean_free_path_along_worst_axis_1e-16_ohm_m2": 47.7, "spin_polarisation_of_current_percent": 11}, "structure": {"cell": {"a": 16.663, "b": 8.536, "c": 8.574}, "sites": [["La", "4a", 0, 0, 0], ["La", "16g", 0.137, 0.1816, 0.3259], ["In", "8d", 0.2096, 0, 0], ["Sn", "8f", 0, 0.1213, 0.6243]], "relaxed_in": "r²SCAN", "starting_structure": "a calculated one from the Alexandria database"}, "ground_state": {"method": "r²SCAN", "program": "dft", "energy_above_hull_meV_per_atom": 73, "magnetic_order": "ferromagnetic"}, "notes_on_the_results": {"notes": ["The plasma frequency is 1.91 eV along c, 1.60 along b and 1.52 along a, with a root mean square of 1.69.", "The resistivity times λ is 29.6 × 10⁻¹⁶ Ω m² along c, 42.2 along b and 47.7 along a, with a harmonic mean of 38.3.", "The mean plasma frequency is 1.25 eV for the majority spin and 1.13 eV for the minority spin, which add in squares. In these sums the two spins have 0.48 and 0.42 states per eV and atom, with root-mean-square velocities of 2.05 and 1.97 × 10⁵ m/s. With one relaxation time, the current's spin polarisation is 11%, in favour of the majority spin."]}, "run_times": {"this_property": ["r²SCAN single point with band energies, 10 runs (18 atoms, 144 k-points, spin-polarised): from 59 s (bands at 36 k-points) to 4.1 min (bands at 320 k-points) on 16 vCPUs, summing to 26 min.", "BoltzTraP2, band interpolation and Boltzmann transport, 5 runs (18 atoms, 24 bands): from 6 s (70 irreducible k-points) to 15 s (1,156 irreducible k-points) on 4 vCPUs (Intel Xeon), summing to 43 s.", "Together these used 7.1 vCPU-hours."]}}